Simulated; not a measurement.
{"formula": "Ti2Ni3Si", "space_group": "P6_3/mmc", "property": "Bader charges", "method": {"name": "r²SCAN, with Bader's analysis of the density", "program": "our DFT code", "known_error": "In our tests on over 100 crystals, our DFT code's and VASP's mean charges of an element differed by 0.01 e in the median, and by about 0.3 e at most, in perchlorates, where our DFT code's match a calculation with all the electrons."}, "notes": ["A Bader charge is not an oxidation state: in a salt it's usually smaller, and in an alloy it also counts how the atoms share the space.", "Our own script averages the atoms' charges, and gives any maximum of the density on a bond between two like atoms of a non-metal or metalloid to those atoms.", "Electrons between the atoms, as in an electride, count as an atom's unless the density has a maximum there.", "The remaining notes are on the crystal's structure and ground state.", "r²SCAN can give a metal moments that are too large, or that the real one lacks, and can choose the wrong order."], "values": {"mean_charges_e": {"Ti": 1.34, "Ni": -0.79, "Si": -0.32}, "mean_basin_volumes_Å3": {"Ti": 10.2, "Ni": 13.3, "Si": 13.8}}, "structure": {"cell": {"a": 4.794, "c": 7.462}, "sites": [["Ti", "4f", "1/3", "2/3", 0.0622], ["Ni", "6h", 0.8305, 0.661, 0.25], ["Si", "2a", 0, 0, 0]], "relaxed_in": "r²SCAN", "starting_structure": "a calculated one from the Materials Project"}, "ground_state": {"method": "r²SCAN", "program": "our DFT code", "energy_above_hull_meV_per_atom": 19, "magnetic_order": "ferromagnetic"}, "run_times": {"this_property": ["Our DFT code, r²SCAN single point with Bader charges (12 atoms, 968 k-points, spin-polarised): 40 s on 16 vCPUs (AMD EPYC)."]}}